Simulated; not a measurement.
{"formula": "CaZnSi2O6", "space_group": "C2/c", "property": "point defect", "of": {"defect": "Zn vacancy"}, "method": {"name": "r²SCAN supercell at one k-point, searched from several starting structures in PBEsol, corrected for its size, and set against HSE06's band edges", "program": "VASP 6.6.1, with our DFT code for the band edges and the permittivity, and pydefect 0.10.1 for the correction", "known_error": "This sort of defect wasn't checked systematically, but donors' levels deeper than 0.1 eV were 0.4 eV from measured ones on average, and anion vacancies' 0.6 eV, and localised holes were up to 0.8 eV too deep; formation energies were 0.5 eV off for Schottky and Frenkel pairs, nearly all in halides, and a like calculation of neutral oxygen vacancies was 0.8 eV off."}, "notes": ["Charges from +4 to −2 were calculated, in a supercell of 80 atoms whose images lie 9.8 Å apart. There, at one mean-value k-point, away from Γ, VASP relaxed 40 defect structures with PBEsol, and then, with r²SCAN, the best at each charge that the defect held. A relaxation stops, often at its first step in the second functional, once it is predicted to gain under 4 meV more in the first or 8 meV in the second, and that gain is counted. One that runs out of steps may have up to 50 meV left. The size correction (after Kumagai and Oba) uses a static permittivity of 8.1 to 10.8 by axis.", "At a charge of 0 or above, the vacancy's holes can bond the anions around it in many ways. So further starting structures brought those anions together, or moved one towards the empty site. The most promising new structures, if any, were also relaxed in r²SCAN, and count where it finds them clearly lower. A still lower one isn't ruled out.", "The remaining notes are on the crystal's structure and ground state.", "The gap in r²SCAN is typically 20 to 30% too narrow, by our tests."], "caution": "Some of these results are doubtful; see the notes after them.", "structure": {"cell": {"a": 9.815, "b": 8.95, "c": 5.256, "beta": 105.93}, "sites": [["Ca", "4e", 0, 0.2009, 0.25], ["Zn", "4e", 0, 0.5943, 0.25], ["Si", "8f", 0.2136, 0.0927, 0.7699], ["O", "8f", 0.1164, 0.4111, 0.1439], ["O", "8f", 0.1396, 0.2492, 0.6775], ["O", "8f", 0.1499, 0.0186, 0.005]], "relaxed_in": "r²SCAN", "starting_structure": "a measured one from the Crystallography Open Database"}, "values": {"host_band_gap_eV": 6.17, "stable_charges": [2, 0, -1, -2], "further_charges_may_be_stable": true, "transition_levels": [{"charges": "+2/0", "above_valence_band_eV": null, "below_conduction_band_eV": null}, {"charges": "0/-1", "above_valence_band_eV": null, "below_conduction_band_eV": null}, {"charges": "-1/-2", "above_valence_band_eV": 1.84, "below_conduction_band_eV": 4.33, "kind": "hole localised at the defect"}], "formation_energy_with_fermi_level_at_valence_band_top_eV": {"+2": null, "+1": 4.62, "0": null, "-1": null, "-2": null}, "formation_energy_with_fermi_level_in_mid_gap_eV": null, "growth_for_these_energies": {"favours_the_defect": "most", "chemical_potentials_from_elements_at_0_K_eV": {"Zn": -2.29}, "in_equilibrium_with": ["the phases into which the crystal would decompose, in its place", "O₂ gas at 1000 K and 1 bar", "solid SiO₂ from the Materials Project", "solid Zn₂SiO₄ from the Materials Project"]}, "opposite_growth": {"chemical_potentials_from_elements_at_0_K_eV": {"Zn": 0.0}, "in_equilibrium_with": ["the phases into which the crystal would decompose, in its place", "elemental Zn"], "adds_to_formation_energy_eV": 2.29}, "unpaired_electrons": {"+2": null, "0": null, "-1": null, "-2": null}}, "ground_state": {"method": "r²SCAN", "program": "our DFT code", "energy_above_hull_meV_per_atom": 10, "magnetic_order": "none"}, "notes_on_the_results": {"notes": ["Aligned by the mean electrostatic potential, HSE06's valence-band top lies 0.92 eV below r²SCAN's, and its conduction-band bottom 0.29 eV above r²SCAN's, whose gap is 4.97 eV with the supercell's settings. Unless it is said below, a deep level stays put while those edges move, so its depth changes by that edge's shift.", "A charge between +2 and 0 may be stable too. The level (0/−1) isn't settled, since if the localised hole comes out too deep, it comes out too near the valence band. The crossing (0/−2) doesn't depend on that, and lies 1.35 eV above the valence-band top. At the level (−1/−2) the hole is localised on a pair of O that were 3.05 Å apart. Its energy is taken from the orbital that it empties, in the distorted cell with that orbital filled, since r²SCAN would spread it out, and moves with the valence-band top from r²SCAN to HSE06.", "At a charge of −2, its 6 nearest O (at first 2.07 to 2.16 Å away) move about 0.15 Å outwards. At a charge of 0, one O atom nearby moves 1.0 Å, and then has 1 O at 1.49 Å and 1 Si at 1.71 Å, while one other O atom moves 0.5 Å. At a charge of +2, one O atom nearby moves 1.9 Å, into the empty site, and then has 2 O at 1.43 to 1.52 Å. At a charge of −1 the defect has the localised hole. It is shared by two O, which close from 3.05 to 2.50 Å and hold 46% and 40% of its orbital.", "These energies put the crystal 10 meV per atom above its competing phases of other formulas, which is within the functional's error, so it is taken as level with them, which narrows the chemical potentials' range or fixes them.", "Where this defect's charge is +2 or +1, an atom has left its site, or a carrier lies some way off, so the defect has no clear centre. The size correction's point charge is then put at whichever of several places, among the defect's parts, makes the correction largest. One point charge describes so extended a defect only roughly, so those energies and their levels are less sure.", "With the Fermi level at the valence-band top, Si on Zn's site and a distant vacancy of Si together cost 3.6 eV less, so there this vacancy may turn into such a pair. With the Fermi level at the conduction-band bottom, Ca on Zn's site and a distant vacancy of Ca together cost 0.5 eV less, so there this vacancy may turn into such a pair. By this method a hole also traps itself in the perfect crystal, by 0.58 eV, so no more than the rest of its depth binds it to the defect.", "These numbers aren't settled, and are only for information. Counted from the valence-band top, the runs put the level (0/−1) at 0.85 eV.", "O₂ is taken as no richer than at 1000 K and 1 bar, and all else is at 0 K. With the Fermi level near enough to the conduction-band bottom its energy is below zero, so it would form until it had pushed the Fermi level back.", "The level (+2/0) lies inside r²SCAN's own valence band, and would leave the gap if it moved with that edge to HSE06's. The charge −1 may not be stable, since its hole moves with a band edge that may lie far beyond HSE06's. Only the nearest neighbours are listed, so longer bonds may be left out. HSE06 often makes so wide a gap too narrow, by a few tenths of an eV or, in the widest, by over 2 eV, so levels may lie further from one edge or both than is given, and one just inside the true gap may be missed. The edges' error also passes into the formation energies of charged states, and of those with a shallow or localised carrier.", "Separate calculations, on this crystal or similar ones, suggest that, at a charge of +2, 0, −1 or −2, the vacancy may have a lower structure than this search found. So the values that this is estimated to change most aren't given, and others may be off by some tenths of an eV. The other values and notes are for the structures that were found, which may persist behind a barrier that wasn't calculated.", "At one or more charges, the potentials at the distant atoms, on which the correction for the supercell's size is aligned, disagree among themselves. So that correction is unusually uncertain there, and the values that it's likeliest to spoil aren't given."]}, "run_times": {"this_property": ["Our DFT code, r²SCAN single point (20 atoms, 45 k-points): 12 s on 4 vCPUs (AMD EPYC).", "Our DFT code, HSE06 single point with band energies (20 atoms, 30 k-points, bands at 2 k-points): 49 s on 16 vCPUs (AMD EPYC).", "Our DFT code, r²SCAN single point with band energies (20 atoms, 90 k-points, bands at 4 k-points): 29 s on 4 vCPUs (AMD EPYC).", "Our DFT code, r²SCAN DFPT Γ-point phonons, permittivity and Born charges with their ground state (20 atoms, 45 k-points, further k-points of its own for the field's response): 28 s on 16 vCPUs (AMD EPYC).", "pydefect, finite-size charge corrections, 40 runs: 2 to 4 s each on 4 vCPUs (AMD EPYC), summing to 1.8 min.", "Its runs, timed or not, include those on the perfect crystal, and any on an element, but not those behind its hull of competing phases."]}}